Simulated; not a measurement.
{"formula": "La2Sn3Bi3", "space_group": "Pmmm", "property": "relaxed structure and formation energy", "method": {"name": "r²SCAN+rVV10", "program": "dft"}, "notes": ["A learned potential took the relaxation's first steps, and DFT finished it. No distortion of lower symmetry was looked for, except any that an order of spins or orbitals brings, so the crystal may be unstable against one.", "The values with spin–orbit coupling rest on a further run, with no atom moved. All the others leave it out.", "The hull is built from a list of measured and predicted phases of these elements, in the same method. Most of those were relaxed by a learned potential and then loosely by DFT, which in a few left the potential's cell as it was.", "Without spin–orbit coupling, which lowers free atoms of Tl, Pb, Bi and Po, the cohesive energy is too high.", "The states at the Fermi level are averaged over about 0.1 eV.", "A label such as Sn1 counts that element's sites, in the structure's order.", "The formation energy is relative to double hcp La, grey Sn and rhombohedral Bi."], "structure": {"cell": {"a": 4.829, "b": 5.059, "c": 9.536}, "sites": [["La", "2q", 0, 0, 0.2473], ["Sn", "1e", 0, 0.5, 0], ["Sn", "2t", 0.5, 0.5, 0.2391], ["Bi", "1b", 0.5, 0, 0], ["Bi", "1d", 0.5, 0, 0.5], ["Bi", "1g", 0, 0.5, 0.5]], "relaxed_in": "r²SCAN+rVV10", "before_relaxation": {"source": "a calculated one from the Alexandria database", "space_group": "Pmmm", "cell": {"a": 4.885, "b": 5.011, "c": 9.723}, "sites": [["La", "2q", 0, 0, 0.2479], ["Sn", "1e", 0, 0.5, 0], ["Sn", "2t", 0.5, 0.5, 0.2419], ["Bi", "1b", 0.5, 0, 0], ["Bi", "1d", 0.5, 0, 0.5], ["Bi", "1g", 0, 0.5, 0.5]]}}, "values": {"formation_energy_eV_per_atom": -0.597, "energy_above_hull_meV_per_atom": 62, "cohesive_energy_eV_per_atom": 3.91, "band_gap_eV": 0.0, "states_at_fermi_level_per_eV_per_atom": 0.7, "unenhanced_sommerfeld_coefficient_mJ_per_K2_per_mol_of_atoms": 1.66, "density_g_per_cm3": 8.99, "volume_Å3_per_atom": 29.12, "magnetic_order": "none", "formation_energy_with_spin_orbit_eV_per_atom": -0.598, "band_gap_with_spin_orbit_eV": 0.0, "states_at_fermi_level_with_spin_orbit_per_eV_per_atom": 0.78, "dimensions_of_bonding": 3, "is_polar": false, "nearest_neighbours_Å": {"Sn–Sn": 3.32, "La–Bi": 3.37, "Sn–Bi": 3.41}, "neighbours": {"La": "6 Bi (2 at 3.37, 2 at 3.41 and 2 at 3.49 Å) and 6 Sn (2 at 3.46 and 4 at 3.50 Å) [cuboctahedron]", "Sn1": "4 Sn at 3.32 Å, 4 La at 3.46 Å and 4 Bi at 3.50 Å", "Sn2": "2 Sn at 3.32 Å, 6 Bi (2 at 3.41, 2 at 3.47 and 2 at 3.55 Å) and 4 La at 3.50 Å", "Bi1": "4 La at 3.37 Å and 8 Sn (4 at 3.41 and 4 at 3.50 Å) [cuboctahedron]", "Bi2": "4 La at 3.41 Å, 4 Bi at 3.50 Å and 4 Sn at 3.55 Å [cuboctahedron]", "Bi3": "4 Sn at 3.47 Å, 4 La at 3.49 Å and 4 Bi at 3.50 Å"}, "lowest_mixture_of_other_formulas": [{"formula": "LaBi2", "space_group": "C2/m", "share_of_atoms": 0.375, "formation_energy_eV_per_atom": -0.887, "structure_is_from": "our own calculations"}, {"formula": "Sn", "share_of_atoms": 0.375}, {"formula": "LaBi", "space_group": "Fm-3m", "share_of_atoms": 0.25, "formation_energy_eV_per_atom": -1.305, "structure_is_from": "the Materials Project"}], "energy_above_that_mixture_meV_per_atom": 62}, "notes_on_the_results": {"notes": ["Another structure of this formula, one from Alexandria in space group Pmmm too but with its atoms arranged differently, lies 5 meV per atom below the crystal. That structure has a formation energy of −0.602 eV per atom and 29.1 Å³ per atom, and is listed with 8 atoms in its primitive cell. On its own mesh of k-points, that structure's gap is zero in r²SCAN+rVV10.", "No lower state came from starting with parallel or opposed spins."], "on_the_method": {"known_error": "On compounds with a large volume per atom in our tests, it missed measured formation enthalpies by 0.06 eV per atom and volumes by 1.7% on average. Its competing phases and elements may have used any of our builds. Put on one zero, their energies agreed within 0.13 meV per atom in nine of ten, but about one magnetic run in fifty ended in another state."}}, "run_times": {"relaxation_and_ground_state": ["The learned potential PET-MAD, first guess at the structure, which DFT may not use (8 atoms): 14 s on 4 vCPUs (AMD EPYC).", "r²SCAN+rVV10 single point, 6 runs (8 atoms): from 13 s (144 k-points, light settings) to 21 s (144 k-points, spin-polarised, light settings) on 4 vCPUs (Intel Xeon), summing to 1.7 min.", "r²SCAN+rVV10 single point, 5 runs: from 8 s (8 atoms, 392 k-points) to 23 s (16 atoms, 72 k-points, spin-polarised, light settings) on 16 vCPUs, summing to 61 s.", "r²SCAN+rVV10 relaxation, 2 runs (8 atoms): 17 s (392 k-points, 5 steps) and 19 s (180 k-points, 7 steps) on 16 vCPUs.", "r²SCAN+rVV10 single point with band energies (8 atoms, 180 k-points, bands at 195 k-points): 11 s on 16 vCPUs (AMD EPYC).", "r²SCAN+rVV10 single point with density of states (8 atoms, 72 k-points, 576-point k-mesh for the density of states): 8 s on 16 vCPUs (AMD EPYC).", "r²SCAN+rVV10+SOC single point with density of states (8 atoms, 72 k-points, 576-point k-mesh for the density of states): 28 s on 16 vCPUs (AMD EPYC).", "Together these used 46 vCPU-minutes."]}}